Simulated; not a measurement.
{"what": "The passage of one Pd atom through monolayer 1H-TaS₂ with two S vacancies, one in each face and as close as they can be.", "series": ["Metals through monolayer 1H-TaS₂ with two S vacancies, one in each face and as close as they can be (the metal changes)", "Pd through openings in monolayer 1H-TaS₂ (the opening changes)", "Pd through sheets with two chalcogen vacancies, one in each face and as close as they can be (the sheet changes)"], "method": "Plane-wave PAW DFT in our DFT code, with a smooth cutoff about 390 eV, Gaussian smearing of 0.1 eV, a dipole correction and a search for lower electronic states at each minimum and top. Structures, and every value that names no other method, are from rev-vdW-DF2 on a shifted 2×2 k-mesh, at its own lattice constant. The values of r²SCAN+rVV10, RPBE are single points at those structures, and not their own minima or saddles. RPBE has no dispersion. In our tests r²SCAN+rVV10 made cells of this sheet magnetic with no guest, which is probably false and makes that method's values noisy. Each value under energies includes the change that rev-vdW-DF2 gave on a shifted 4×4 k-mesh. The periodic cell is neutral, with one guest, and the sheet free-standing, with no substrate, metal film or field. Energies are static, with no zero-point or thermal terms, and with collinear spin and no spin–orbit coupling.", "search": "The learned potential PET-MAD-S 1.6 proposed the structures: it dropped the atom on up to ten spots of each face (or of one, where they're alike) and put it at 16 random places in the sheet, all within 2.5 Å of the defect's middle, and relaxed 12 ways through, of which 1 had its minima relaxed in DFT. The minima and tops given here were then relaxed in rev-vdW-DF2, with every atom free and the cell fixed, the tops by a climbing elastic band. The atom was also dropped into the widest channel in rev-vdW-DF2 itself. The path is the lowest over all those hops, which may be joined through copies by symmetry. Hops that looked far lower than the highest weren't climbed. No path was tried on which the atom stays behind in place of one of the sheet's, so a lower route may exist.", "lab_check": "The barriers are unchecked, as we found no measured one for a metal's passage through a known opening. Against related measurements, mostly on supported sheets or bulk crystals, r²SCAN+rVV10 missed two of our marks. Taking a top under the free atom's energy plus 0.3 eV as passable, it gave 4 of 5 reported outcomes (3 of them inferred with DFT's help), but not the only one that was blocked, Au at bilayer silica. For K on graphene it gave a binding 46% (0.46 eV) stronger, and a height just over 7% lower, than those on graphite, against marks of 25% and 7%. It met our marks on 6 bond lengths in graphene's holes (1.2% off on average; 4 are EXAFS fits of N-doped carbon powders) and on adatoms' sites and magnetism (5 of 6 right, but not Co's site).", "known_errors": "The search can miss a lower path or minimum. A second one, with other random starts and twice the effort, moved 5 of 58 random cases' barriers by over 0.1 eV: one down by 0.4 eV (53%), and four up by 8 to 14%. Another learned potential led DFT to a barrier over 0.1 eV lower in 2 of 27 (by 4 to 5%), and to such a deeper minimum in 1 of 28 (by 7% of its binding). Cells about twice as large moved 10 barriers by 0.05 eV on average (1.5% of their mean, but 45% of the smallest), and their binding energies by up to 7%, though the cases that depend most on the k-mesh weren't among them. In 4 cases VASP, on the same structures, differed by up to 0.02 eV in the barrier (at most 8%) and up to 0.13 eV in the binding energy (29% of that one).", "definitions": "A minimum counts if the guest has pulled none of the sheet's atoms from its place and lies within 3.3 Å of the defect's axis, or else only where no other was found. A landing is the lowest such one that an atom dropped from that side relaxed into, which can lie within the sheet, or at which the proposed paths stopped at over 2.1 Å from the middle on that side, if the way from there has the same top. A barrier is the path's top over that landing, so it leaves out the energy to get away again afterwards. The binding energy is the free atom's and the empty sheet's, less that of the deepest minimum that counts, which needn't lie on the path. A height is over the sheet's middle plane, as that lies about the atom. The solid metal is fcc Pd.", "empty_sheet": {"cell": "Ta16S30", "unstrained_lattice_constant_A": 3.325, "faces_are_alike": true, "widest_straight_channel_radius_to_the_nuclei_A": 1.89, "cell_moment_muB": {"rev-vdW-DF2": 0.0, "r²SCAN+rVV10": 0.42, "RPBE": 0.0}, "work_function_of_the_upper_face_eV": 5.96, "about": "This is the lowest form that was found from starts near the plain cut. One whose atoms have hopped to other sites could be lower.", "largest_move_as_the_opening_relaxed_A": 0.08}, "free_atom_moment_muB": {"rev-vdW-DF2": 0.0, "r²SCAN+rVV10": 0.0, "RPBE": 0.0}, "outcome": "In rev-vdW-DF2 the opening holds the atom 1.6 eV more tightly than the perfect sheet does, so getting away costs more than passing.", "energies": {"barrier_from_above_eV": {"rev-vdW-DF2": 1.25, "r²SCAN+rVV10": 1.27, "RPBE": 1.48}, "binding_energy_eV": {"rev-vdW-DF2": 4.78, "r²SCAN+rVV10": 5.18, "RPBE": 3.73}, "top_over_the_free_atom_eV": {"rev-vdW-DF2": -3.53, "r²SCAN+rVV10": -3.91, "RPBE": -2.25}, "deepest_minimum_over_the_solid_metal_eV": {"rev-vdW-DF2": -0.76}, "top_over_the_solid_metal_eV": {"rev-vdW-DF2": 0.49}, "deepest_minimum_over_an_adatom_on_the_perfect_sheet_eV": {"rev-vdW-DF2": -1.65, "r²SCAN+rVV10": -2.04, "RPBE": -1.43}, "top_over_an_adatom_on_the_perfect_sheet_eV": {"rev-vdW-DF2": -0.4, "r²SCAN+rVV10": -0.76, "RPBE": 0.05}}, "agreement": {"barrier_from_above": "The 3 functionals span 0.23 eV (18% of rev-vdW-DF2's value), and agree on the sign.", "binding_energy": "The 3 functionals span 1.45 eV (30% of rev-vdW-DF2's value), and agree on the sign.", "top_over_the_free_atom": "The 3 functionals span 1.66 eV (47% of rev-vdW-DF2's value), and agree on the sign."}, "rates": {"about": "log₁₀ of the passages a second of an atom at the upper landing, by Arrhenius's law with an assumed, and not calculated, attempt frequency of 10¹³ per second. It leaves out getting away on the far side, and the atom's leaving by easier ways.", "at_100_C": {"rev-vdW-DF2": -3.9, "r²SCAN+rVV10": -4.2, "RPBE": -7.0, "spread_in_decades": 3.1}, "at_400_C": {"rev-vdW-DF2": 3.6, "r²SCAN+rVV10": 3.5, "RPBE": 1.9, "spread_in_decades": 1.7}}, "landing_from_above": {"height_A": 1.28, "nearest_neighbours_A": {"Ta": [2.56, 2.56, 2.57]}, "guest_hirshfeld_moment_muB": 0.0, "guest_bader_charge_e": -0.65, "largest_move_of_a_sheet_atom_A": 0.33, "cell_moment_muB": {"rev-vdW-DF2": 0.0, "r²SCAN+rVV10": 0.75, "RPBE": 0.0}, "work_function_of_the_upper_face_eV": 5.84}, "top_of_the_path": {"height_A": -0.0, "nearest_neighbours_A": {"Ta": [2.44, 2.44, 2.44]}, "guest_hirshfeld_moment_muB": 0.0, "guest_bader_charge_e": -0.78, "largest_move_of_a_sheet_atom_A": 0.58, "cell_moment_muB": {"rev-vdW-DF2": 0.0, "r²SCAN+rVV10": 0.93, "RPBE": 0.0}, "work_function_of_the_upper_face_eV": 5.91, "energy_of_bending_the_sheet_alone_eV": 0.94}, "path": {"about": "From above to below, in rev-vdW-DF2, without the finer mesh. Energies count from the landing from above, and the images' include the smearing's entropy.", "steps": [{"minimum_eV": 0.0, "height_A": 1.28, "nearest_neighbours_A": {"Ta": [2.56, 2.56, 2.57]}}, {"hop": "climbed", "top_eV": 1.25, "images_height_A": [1.28, 0.77, -0.0, -0.51, -1.03, -1.28], "images_eV": [0.0, 0.49, 1.25, 0.86, 0.13, 0.0], "images_cell_moment_muB": [0, 0, 0, 0, 0, 0]}, {"minimum_eV": 0.0, "height_A": -1.28, "nearest_neighbours_A": {"Ta": [2.56, 2.56, 2.57]}}], "crosses_this_far_from_the_axis_A": 0.0}, "structures": {"about": "Cartesian positions in Å, from rev-vdW-DF2, of the guest and of 24 of the sheet's atoms about its way.", "cell": [[13.302, 0.0, 0.0], [-6.651, 11.52, 0.0], [0.0, 0.0, 17.0]], "empty": ["Ta -1.70 0.98 0.00", "Ta -3.27 3.82 0.00", "S -1.63 2.81 1.59", "S -1.63 2.81 -1.59", "Ta 1.66 -4.81 0.00", "Ta 0.00 -1.87 0.00", "S 1.60 -2.83 1.56", "S 1.60 -2.83 -1.56", "Ta 1.62 0.94 0.00", "S 3.25 0.03 1.56", "S 3.25 0.03 -1.56", "Ta -0.02 3.83 0.00", "S 1.65 2.81 1.55", "S 1.65 2.81 -1.55", "Ta 3.28 -1.90 0.00", "Ta 4.99 0.97 0.00", "Ta 3.32 3.88 0.00", "Ta -4.94 0.92 0.00", "S -3.25 0.01 1.59", "S -3.25 0.01 -1.59", "Ta -1.70 -4.82 0.00", "Ta -3.33 -1.90 0.00", "S -1.61 -2.83 1.55", "S -1.61 -2.83 -1.55"], "landing_from_above": ["Pd -0.01 0.01 1.27", "Ta -1.92 1.11 -0.06", "Ta -3.36 3.80 -0.01", "S -1.65 2.88 1.58", "S -1.63 2.90 -1.62", "Ta 1.62 -4.81 0.00", "Ta 0.00 -2.20 -0.02", "S 1.67 -2.87 1.59", "S 1.68 -2.85 -1.60", "Ta 1.91 1.10 -0.03", "S 3.32 -0.01 1.59", "S 3.31 -0.03 -1.60", "Ta 0.00 3.86 0.01", "S 1.65 2.89 1.59", "S 1.64 2.89 -1.61", "Ta 3.36 -1.94 0.02", "Ta 4.98 1.00 0.00", "Ta 3.36 3.81 0.00", "Ta -4.97 1.01 -0.01", "S -3.32 -0.01 1.58", "S -3.32 -0.04 -1.62", "Ta -1.62 -4.82 0.00", "Ta -3.35 -1.94 0.01", "S -1.67 -2.87 1.60", "S -1.68 -2.86 -1.60"], "top_of_the_path": ["Pd 0.00 0.01 0.00", "Ta -2.12 1.22 0.08", "Ta -3.37 3.87 0.02", "S -1.65 2.96 1.65", "S -1.67 2.91 -1.59", "Ta 1.66 -4.85 0.02", "Ta 0.00 -2.43 0.08", "S 1.73 -2.90 1.65", "S 1.68 -2.90 -1.59", "Ta 2.11 1.22 -0.16", "S 3.33 0.00 1.54", "S 3.41 -0.06 -1.69", "Ta -0.01 3.89 -0.02", "S 1.66 2.88 1.54", "S 1.65 2.98 -1.69", "Ta 3.37 -1.95 -0.01", "Ta 5.03 0.99 -0.03", "Ta 3.38 3.86 -0.03", "Ta -5.04 0.99 0.01", "S -3.39 -0.04 1.66", "S -3.34 -0.02 -1.58", "Ta -1.65 -4.86 0.01", "Ta -3.37 -1.94 0.03", "S -1.73 -2.92 1.66", "S -1.69 -2.88 -1.57"]}, "run_times": ["relaxation with rev-vdW-DF2 in our DFT code (3 atoms): 9 s on 8 vCPUs (AMD EPYC).", "starting structures, relaxed by the learned potential PET-MAD-S 1.6 (46 atoms): 27 s on 4 vCPUs (AMD EPYC).", "rev-vdW-DF2 relaxations in our DFT code, with searches for lower electronic states, 20 runs (46 to 47 atoms): 79 to 218 s each on 16 vCPUs (AMD EPYC).", "a search for resting places and paths, by the learned potential PET-MAD-S 1.6 (47 atoms): 627 s on 8 vCPUs (AMD EPYC).", "rev-vdW-DF2 climbing elastic band in our DFT code, with a search for lower electronic states at its top (47 atoms): 434 s on 16 vCPUs (AMD EPYC).", "single points in our DFT code, with searches for lower electronic states, by rev-vdW-DF2, r²SCAN+rVV10, RPBE, 4 runs (1 to 47 atoms): 136 to 1,455 s each on 16 vCPUs (AMD EPYC, Intel Xeon).", "single points in our DFT code, with searches for lower electronic states, by rev-vdW-DF2 (46 atoms): 138 s on 16 vCPUs (AMD EPYC).", "rev-vdW-DF2 relaxation of the solid metal in our DFT code (1 atoms): 19 s on 8 vCPUs (AMD EPYC)."]}